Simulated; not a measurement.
{"formula": "Er3Al5O12", "space_group": "Ia-3d", "property": "effective masses", "method": {"name": "r²SCAN without spin–orbit coupling or phonons, as the bare bands' conductivity masses, averaged over each edge's carriers at 300 K", "program": "Our DFT code and BoltzTraP2 26.3.1"}, "notes": ["The distance to the next band is the least at one k-point, among the states within 0.1 eV of the edge.", "Real 4f levels, which are left out, can lie within the gap, and then take the place of a band edge.", "The remaining notes are on the crystal's structure and ground state.", "Er is calculated as trivalent, with its 4f electrons held in the core, so their moment and levels are left out. Its PAW file is pslibrary's, regenerated with an added f projector that was set by agreement with VASP.", "The gap in r²SCAN is usually too narrow, but the 4f levels that are left out, above all Pr's and Tb's, can really lie inside a wide gap, and make the real one narrower still."], "caution": "Some of these results are doubtful; see the notes after them.", "structure": {"cell": {"a": 11.932}, "sites": [["Er", "24c", 0.125, 0, 0.25], ["Al", "16a", 0, 0, 0], ["Al", "24d", 0.375, 0, 0.25], ["O", "96h", 0.0301, 0.0517, 0.6493]], "relaxed_in": "r²SCAN", "starting_structure": "a measured one from the Crystallography Open Database"}, "values": {"electron_mass_mₑ": 1.0, "electron_density_of_states_mass_mₑ": 1.0, "effective_density_of_conduction_states_at_300_K_per_cm3": 2.6e+19, "conduction_bottom_at": "Γ", "distance_to_the_next_conduction_band_eV": 0.28, "hole_mass_mₑ": 3.2, "hole_density_of_states_mass_mₑ": 5.1, "effective_density_of_valence_states_at_300_K_per_cm3": 2.9e+20, "valence_top_at": "Γ", "distance_to_the_next_valence_band_eV": 0.0}, "ground_state": {"method": "r²SCAN", "program": "our DFT code", "energy_above_hull_meV_per_atom": 0, "magnetic_order_without_4f_moments": "none"}, "notes_on_the_results": {"notes": ["Three bands meet at the valence top, to within 5 meV."], "on_the_method": {"known_error": "We have no test on bands as narrow as its holes', whose masses depend strongly on the functional, and whose real carriers often hop as small polarons."}}, "run_times": {"this_property": ["Our DFT code, r²SCAN single point with band energies, 6 runs (80 atoms, 3×3×3 k-mesh): from 13 s (bands at 8 k-points) to 2.8 min (bands at 320 k-points) on 16 vCPUs (AMD EPYC), summing to 6.7 min.", "BoltzTraP2, band interpolation and Boltzmann transport (80 atoms, 22 bands, 69 irreducible k-points): 5 s on 4 vCPUs (Intel Xeon).", "Together these used 1.8 vCPU-hours."]}}